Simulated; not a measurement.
{"formula": "CsK2Au3Bi2", "space_group": "R-3m", "property": "band gap", "method": {"name": "HSE06, without phonons or spin–orbit coupling, but for the values that name the coupling", "program": "dft", "known_error": "In our tests on 56 compounds of Tl, Pb or Bi, HSE06 without spin–orbit coupling missed the measured gap by 0.5 eV on average, and was usually too wide."}, "notes": ["HSE06's band edges were sought on its k-mesh, at points where the ground state's bands lie at or near their edges, and where its own levels pointed to a narrower gap. So a place that symmetry doesn't fix is usually taken from those bands, and is only rough.", "The change that spin–orbit coupling makes to the gap is from HSE06 made self-consistent with it.", "In our tests on 16 gaps under 4 eV, HSE06 with the coupling was 0.2 eV narrower than measured on average, and it can be 1 eV narrower in an ionic crystal.", "Coordinates of k are in the reciprocal axes of the conventional cell.", "The remaining notes are on the crystal's structure and ground state.", "The ground state's two gaps alone don't show whether spin–orbit coupling has inverted the bands."], "structure": {"cell": {"a": 6.317, "c": 22.154}, "sites": [["Cs", "3a", 0, 0, 0], ["K", "6c", 0, 0, 0.4233], ["Au", "9d", 0.5, 0, 0.5], ["Bi", "6c", 0, 0, 0.26]], "relaxed_in": "r²SCAN+rVV10", "starting_structure": "a calculated one from the Open Quantum Materials Database"}, "values": {"band_gap_eV": 1.2, "gap_type": "indirect", "valence_top_at": "near k = (0.11, 0.44, 1)", "conduction_bottom_at": "zone-boundary point k = (0, 0, 1.5)", "least_direct_gap_eV": 1.39, "least_direct_gap_at": "zone-boundary point k = (0, 0.5, 1)", "band_gap_with_spin_orbit_eV": 0.97, "gap_type_with_spin_orbit": "direct, or nearly so", "least_direct_gap_with_spin_orbit_eV": 0.97}, "ground_state": {"method": "r²SCAN+rVV10", "program": "dft", "energy_above_hull_meV_per_atom": 0, "band_gap_eV": 0.98, "band_gap_with_spin_orbit_eV": 0.72, "magnetic_order": "none"}, "run_times": {"this_property": ["HSE06 single point with band energies, 2 runs (8 atoms, bands at 3 k-points): 23 s (108 k-points) and 34 s (50 k-points) on 16 vCPUs.", "HSE06+SOC single point with band energies (8 atoms, 50 k-points, bands at 2 k-points): 3.3 min on 32 vCPUs (Intel Xeon).", "Together these used 2.0 vCPU-hours."]}}